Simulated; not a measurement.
{"formula": "NaCdAs", "space_group": "Pnma", "property": "point defect", "of": {"defect": "In on Cd's site"}, "method": {"name": "HSE06 supercell at one k-point, with the atoms held where r²SCAN left them after a search in PBEsol, and corrected for its size", "program": "VASP 6.6.1, with our DFT code for the band gap and the permittivities, and pydefect 0.10.1 for the correction", "known_error": "Twenty donors' levels were 0.13 eV from measured ones on average, but the eight deeper than 0.1 eV were 0.3 off and the worst 1.2; those tests had no host whose gap r²SCAN closes."}, "notes": ["Charges from +1 to −1 were calculated, in a supercell of 48 atoms whose images lie 11.1 Å apart. There, at one mean-value k-point, away from Γ, VASP relaxed eleven defect structures with PBEsol, and then, with r²SCAN, the best at each charge that the defect held. A relaxation stops, often at its first step in the second functional, once it is predicted to gain under 4 meV more in the first or 8 meV in the second, and that gain is counted. One that runs out of steps may have up to 50 meV left. The size correction (after Kumagai and Oba) uses a static permittivity of 22, from our DFT code's perturbation theory with r²SCAN. That functional gives this crystal a direct gap of only 0.09 eV, so the permittivity is a rough one, from a coarse k-mesh that avoids the points of high symmetry.", "A shallow level's depth isn't the hybrid's own, since the model takes its mass and permittivity from the study in r²SCAN."], "caution": "Some of these results are doubtful; see the notes after them.", "structure": {"cell": {"a": 7.549, "b": 4.461, "c": 8.071}, "sites": [["Na", "4c", 0.018, 0.25, 0.1741], ["Cd", "4c", 0.1507, 0.25, 0.5749], ["As", "4c", 0.2782, 0.25, 0.8912]], "relaxed_in": "r²SCAN", "starting_structure": "a measured one from the Crystallography Open Database"}, "values": {"host_band_gap_eV": 0.23, "stable_charges": [1, 0], "transition_levels": [{"charges": "+1/0", "above_valence_band_eV": 0.23, "below_conduction_band_eV": 0.0, "kind": "shallow donor"}]}, "ground_state": {"method": "r²SCAN", "program": "our DFT code", "energy_above_hull_meV_per_atom": 0, "magnetic_order": "none"}, "notes_on_the_results": {"notes": ["VASP then ran HSE06 on two of the defect's structures and on the perfect cell, with the atoms held. Those are the states that were stable in r²SCAN or might become so, and the hybrid hasn't tested any other charge. The valence-band top is the perfect cell's highest level, moved by r²SCAN's step from its k-point to the true top, and the gap of 0.2 eV is HSE06's by our DFT code.", "As the Fermi level rises through the gap, the defect's charge goes from +1 to 0. (+1/0) is shallow: no deeper state of its electron was found, and a hydrogen-like model with a calculated band mass of 0.056 free-electron masses binds it by under 0.01 eV. No negative state was found to be stable in the gap.", "Counting from the valence-band top, the study from r²SCAN's energies, in the same gap, has (+1/0) shallow, under 0.01 eV from the conduction-band bottom by a hydrogen-like model.", "At a charge of +1, it has 4 As at 2.66 to 2.74 Å and 2 Na at 3.35 Å, where Cd had 4 As at 2.73 to 2.82 Å and 2 Na at 3.27 Å.", "With so narrow a gap in r²SCAN the bands are far from parabolic, so the band mass is rough, and so is a shallow level's depth. Only the nearest neighbours are listed, so longer bonds may be left out.", "The remaining notes are on the crystal's structure and ground state.", "Learned potentials relaxed some other structures of this formula and put them higher, and DFT didn't calculate them, so one may still be lower.", "In r²SCAN, a gap as narrow as this crystal's is often half the real one, or less."]}, "run_times": {"this_property": ["Our DFT code, r²SCAN single point (12 atoms, 45 k-points): 13 s on 4 vCPUs (AMD EPYC).", "Our DFT code, HSE06 single point (12 atoms, 54 k-points): 41 s on 16 vCPUs (AMD EPYC).", "Our DFT code, HSE06 single point with band energies, 2 runs (12 atoms, 54 k-points, bands at 4 k-points): 80 to 98 s each on 16 vCPUs (AMD EPYC).", "Our DFT code, r²SCAN single point with band energies (12 atoms, 72 k-points, bands at 4 k-points): 19 s on 4 vCPUs (Intel Xeon).", "Our DFT code, r²SCAN DFPT permittivity and Born charges with their ground state (12 atoms, 45 k-points): 3.4 min on 16 vCPUs (AMD EPYC).", "Our DFT code, r²SCAN DFPT Γ-point phonons with their ground state (12 atoms, 45 k-points): 11 min on 16 vCPUs (AMD EPYC).", "pydefect, finite-size charge corrections, 11 runs: 2 to 3 s each on 4 vCPUs, summing to 26 s.", "Its runs, timed or not, include those on the perfect crystal, and the semilocal search for the defect's structures."]}}